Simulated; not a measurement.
{"fragment": "PtF2", "formula": "PtF2", "face": "Pt(111)", "about": "Part of a network of reactions for the thermal atomic layer deposition of Pt on itself. The slab was cut from the crystal at rev-vdW-DF2's lattice (a = 3.954 Å), and is 6.8 Å thick, with its lowest 50% of atoms held. In rev-vdW-DF2's tests of this slab with Cl, CO and an adatom, a finer k-mesh than the energies' moved an energy of adsorption by up to 0.02 eV (1.5%), a wider cell (where the site was the same) by 0.03 eV (1.7%), and more held layers by 0.04 eV (2.7%), where the percentages are of those energies' mean size.", "method": "Plane-wave PAW DFT. rev-vdW-DF2 made the structures and vibrations, from starts that learned potentials proposed, and r²SCAN+rVV10, optB88-vdW and RPBE are single points on those structures. optB88-vdW is close kin to rev-vdW-DF2, so their agreement shows little, and RPBE has no dispersion, so it binds large fragments too weakly. A star marks what is adsorbed. Each fragment is alone in its cell on a clean face, where a film that grows is crowded and rough. Energies are electronic, with no zero-point energy unless they say so. The slab is Pt76, with its lowest 38 atoms held, in a cell of 1.29 nm² by 22.5 Å, with a dipole correction. Its k-mesh is 2×2 shifted for structures and 3×3 shifted for energies, which are extrapolated from a Gaussian smearing of 0.2 eV. Each energy had a search for lower electronic states. rev-vdW-DF2's also tested for a magnet, and the other methods have spin only where it found one. Free molecules and solids were relaxed in rev-vdW-DF2 too, in cells and meshes of their own, and each method has one cutoff for them and the slab. Atoms count as bonded within 1.22 times the sum of their covalent radii plus 0.1 Å, and hollows of different stacking aren't told apart. Wavenumbers are with the slab held still, so by the reduced mass the stretch of a bond to one of its atoms is too low, by up to about half where that atom is much the lighter.", "search": "The learned potential PET-MAD relaxed 112 starts, which were made by docking it at random sites. It then tried 64 changes to the lowest. Another learned potential relaxed 144 more starts. DFT relaxed 2 of the proposed structures.", "known_errors": ["Against 9 binding energies of H, O and small molecules on Ru, Rh and Ir, derived from measurements, the mean absolute error was 0.33 eV (29% of the mean size) in rev-vdW-DF2, 0.49 (43%) in r²SCAN+rVV10, 0.33 (29%) in optB88-vdW and 0.29 (25%) in RPBE. In rev-vdW-DF2, all of them were too strong. RPBE's error is mostly that of NH₃ and two alkanes, which it binds too weakly or not at all. In rev-vdW-DF2, 7 differences between them of over 0.2 eV (0.61 on average) were 25% off, and 100% had the right sign. So rev-vdW-DF2 missed our pass mark (0.2 eV and 25%, with differences under 50% off and 85% right in sign). Trends between faces are barely tested. No measured case had a halogen, a precursor or a large ligand, or was on Mo or a compound.", "In all 26 whole reactions that were checked against tabulated enthalpies (of metal halides, carbonyls and RuO₄), all four methods put the way from the gaseous precursor to the film too far uphill, by a mean 1.6 to 1.9 eV a molecule (47% to 57% of the mean size). Their spread doesn't show this error, and how it's shared among the steps is unknown.", "A random 75 early fragments were searched again, about three times as hard and from another seed. In rev-vdW-DF2 that found a state over 0.1 eV lower (3% of a mean formation energy) in 6 of them, by at most 0.8 eV. The larger ones among them had had about 50 to 65 starts on PET-MAD, where later ones have 112."], "first_starts_that_became_something_else_on_PET-MAD": {"PtF* + F*": 34}, "adsorption_energy_eV": {"reaction": "PtF2(g) → PtF2*", "unpaired_electrons_in_the_gas": 2, "rev-vdW-DF2": -2.78, "r²SCAN+rVV10": -3.14, "optB88-vdW": -2.77, "RPBE": -1.64, "range": "1.50 eV, 58% of their mean size (0.37 eV without RPBE)", "signs": "agree"}, "formation_energy_eV": {"reaction": "Pt(solid) + 2 HF(g) → PtF2* + H2(g)", "rev-vdW-DF2": 1.8, "r²SCAN+rVV10": 1.51, "optB88-vdW": 1.6, "RPBE": 2.23, "range": "0.72 eV, 40% of their mean size (0.29 eV without RPBE)", "signs": "agree"}, "desorption": {"about": "Whole, by detailed balance with an ideal gas, assuming that every collision sticks with no barrier, on 15 sites a nm². It may react sooner. The adsorbate's atoms vibrate harmonically on a rigid slab, with imaginary modes and those under 50 cm⁻¹ raised to that, which understates the entropy of what is loosely bound.", "°C": [200, 300, 400], "rev-vdW-DF2_zero_point_change_on_adsorbing_eV": 0.02, "free_energy_of_adsorption_at_10_Pa_eV": {"rev-vdW-DF2": [-1.51, -1.25, -1.0], "r²SCAN+rVV10": [-1.87, -1.62, -1.37], "optB88-vdW": [-1.5, -1.25, -0.99], "RPBE": [-0.37, -0.11, 0.14]}, "log10_rate_constant_per_s": {"rev-vdW-DF2": [-12.3, -7.3, -3.8], "r²SCAN+rVV10": [-16.2, -10.6, -6.6], "optB88-vdW": [-12.3, -7.3, -3.8], "RPBE": [-0.2, 2.7, 4.7], "range": [16.0, 13.3, 11.3], "range_without_RPBE": [3.9, 3.3, 2.8]}}, "in_rev-vdW-DF2": {"bonded": "Pt to 2 Pt; F to 1 Pt (×2)", "bonds_to_the_slab_Å": {"Pt1–Pt(s)": [2.61, 2.61], "F2–Pt(s)": [2.31], "F3–Pt(s)": [2.27]}, "own_bonds_Å": {"Pt1–F2": 1.97, "Pt1–F3": 1.98}, "bader_charge_e": -0.52, "bader_charges_e": {"Pt1": 0.61, "F2": -0.57, "F3": -0.57}, "work_function_eV": {"clean": 5.95, "with_it": 5.97}, "d_band_centre_of_the_bonded_atoms_when_clean_eV": -2.18, "largest_move_of_a_slab_atom_Å": 0.1, "wavenumbers_cm-1": "53 69 99 136 170 208 263 489 493", "poses_and_their_eV_above_it_on_the_structures_mesh": [["Pt to 2 Pt; F to 1 Pt (×2)", 0.0], ["Pt to 3 Pt", 0.23]], "structure_Å": "Pt1 0.00 0.00 2.15; F2 1.18 -1.58 2.24; F3 -1.18 1.59 2.21; Pt(s) -1.15 -0.93 0.00; Pt(s) 1.22 0.84 0.00; Pt(s) 1.50 -2.01 -0.01; Pt(s) -1.48 2.00 -0.01"}, "run_times": ["a search for a fragment's poses with the learned potential PET-MAD (79 atoms): 369 s on 16 vCPUs (AMD EPYC).", "relaxations with a learned potential, and not DFT (79 atoms): 11 s on one shared H100.", "rev-vdW-DF2 relaxation of a slab, 3 runs (76 to 79 atoms): 85 to 287 s each on 16 vCPUs (AMD EPYC, Intel Xeon).", "rev-vdW-DF2 single point on a slab, with a search for lower electronic states, 3 runs (76 to 79 atoms): 46 to 693 s each on 16 vCPUs (AMD EPYC, Intel Xeon).", "r²SCAN+rVV10 single point on a slab, with a search for lower electronic states, 2 runs (76 to 79 atoms): 208 to 352 s each on 16 vCPUs (AMD EPYC).", "optB88-vdW single point on a slab, with a search for lower electronic states, 2 runs (76 to 79 atoms): 71 to 80 s each on 16 vCPUs (AMD EPYC, Intel Xeon).", "RPBE single point on a slab, with a search for lower electronic states, 2 runs (76 to 79 atoms): 45 to 78 s each on 16 vCPUs (AMD EPYC).", "rev-vdW-DF2 force constants of an adsorbate by finite differences in the DFT code (79 atoms): 643 s on 16 vCPUs (Intel Xeon)."]}